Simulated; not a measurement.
{"formula": "K2PbUSe4", "space_group": "P2/m", "property": "relaxed structure and formation energy", "method": {"name": "r²SCAN+rVV10", "program": "dft", "known_error": "On compounds of Pa to Cm in our tests, with or without rVV10, it missed over 50 measured formation enthalpies by 0.07 to 0.08 eV per atom and 147 volumes by 2.2% on average. Its competing phases and elements may have used any of our builds. Put on one zero, their energies agreed within 0.13 meV per atom in nine of ten, but about one magnetic run in fifty ended in another state."}, "notes": ["A learned potential took the relaxation's first steps, and DFT finished it. No distortion of lower symmetry was looked for, except any that an order of spins or orbitals brings, so the crystal may be unstable against one.", "The values with spin–orbit coupling rest on a further run, with no atom moved and the spins started along c. All the others leave it out. With Pa to Cm we haven't tested the coupling's effect on the formation energy against measurement, and it can differ much between functionals and between programs.", "The hull is built from a list of measured and predicted phases of these elements, in the same method. Most of those were relaxed by a learned potential and then loosely by DFT, which in a few left the potential's cell as it was.", "In our tests the cohesive energies of Th to Cm missed by up to 1 eV per atom.", "Without spin–orbit coupling, which lowers free atoms of Tl, Pb, Bi and Po, the cohesive energy is too high.", "A label such as K1 counts that element's sites, in the structure's order.", "The formation energy is relative to bcc K, fcc Pb, α-U and trigonal Se.", "Our list of phases has no other structure of this formula, so none was compared.", "A partly filled 5f shell has several states in r²SCAN, and a calculation can end in one that is up to 0.1 eV per atom above the lowest, with another gap and another ranking of the magnetic orders.", "The moments on uranium are the spins alone, without the orbital moment, which opposes the spin and is usually as large or larger. The real moments on uranium, and their order, may be quite different, or they may vanish.", "Uranium has no stable isotope, so this crystal is radioactive.", "Its gap is called direct or indirect in the zone of the magnetic cell, which is twice as large as the crystal's primitive cell and folds its bands. r²SCAN puts the filled 5f levels of uranium too high and the empty ones too low, so the real gap may be much wider than r²SCAN's.", "With spin–orbit coupling a gap in r²SCAN+rVV10 is usually too narrow, so it needn't be nearer the real one than the gap without.", "r²SCAN+rVV10 can choose the wrong magnetic order, or give one to a crystal that really has none."], "caution": "Some of these results are doubtful; see the notes after them.", "values": {"formation_energy_eV_per_atom": -1.379, "energy_above_hull_meV_per_atom": 0, "cohesive_energy_eV_per_atom": 4.1, "band_gap_eV": 0.68, "gap_is_direct": false, "least_direct_gap_eV": 0.9, "density_g_per_cm3": 5.72, "volume_Å3_per_atom": 30.44, "magnetic_order": "antiferromagnetic", "kind_of_order_is_decided_in_this_method": false, "net_moment_μB_per_formula_unit": 0.0, "formation_energy_with_spin_orbit_eV_per_atom": -1.35, "band_gap_with_spin_orbit_eV": 0.49, "dimensions_of_bonding": 3, "is_polar": false, "nearest_neighbours_Å": {"U–Se": 2.8, "Pb–Se": 3.05, "K–Se": 3.21}, "neighbours": {"K1": "6 Se (4 at 3.37 and 2 at 3.43 Å) [KSe₆ octahedron, angles 80 to 100°]", "K2": "6 Se (2 at 3.21 and 4 at 3.23 Å) [KSe₆ octahedron, angles 78 to 102°]", "Pb": "6 Se (2 at 3.05 and 4 at 3.06 Å) [PbSe₆ octahedron, angles 82 to 98°]", "U": "6 Se (2 at 2.80 and 4 at 2.91 Å) [USe₆ octahedron, angles 84 to 96°]", "Se1": "1 U at 2.80 Å, 2 Pb at 3.06 Å and 3 K (2 at 3.23 and 1 at 3.43 Å)", "Se2": "2 U at 2.91 Å, 1 Pb at 3.05 Å and 3 K (1 at 3.21 and 2 at 3.37 Å)"}, "lowest_mixture_of_other_formulas": [{"formula": "K2USe3", "space_group": "C2/m", "share_of_atoms": 0.75, "formation_energy_eV_per_atom": -1.606, "structure_is_by_analogy": true}, {"formula": "PbSe", "space_group": "Fm-3m", "share_of_atoms": 0.25, "formation_energy_eV_per_atom": -0.669, "structure_is_from": "the Materials Project"}], "energy_above_that_mixture_meV_per_atom": -7}, "structure": {"cell": {"a": 7.539, "b": 4.321, "c": 7.859, "beta": 107.97}, "sites": [["K", "1a", 0, 0, 0], ["K", "1e", 0.5, 0.5, 0], ["Pb", "1f", 0, 0.5, 0.5], ["U", "1g", 0.5, 0, 0.5], ["Se", "2m", 0.2628, 0, 0.7131], ["Se", "2n", 0.2796, 0.5, 0.2906]], "relaxed_in": "r²SCAN+rVV10", "before_relaxation": {"source": "a calculated one from the Alexandria database", "space_group": "P2/m", "cell": {"a": 7.63, "b": 4.335, "c": 7.984, "beta": 107.77}, "sites": [["K", "1a", 0, 0, 0], ["K", "1e", 0.5, 0.5, 0], ["Pb", "1f", 0, 0.5, 0.5], ["U", "1g", 0.5, 0, 0.5], ["Se", "2m", 0.2635, 0, 0.7102], ["Se", "2n", 0.2835, 0.5, 0.2952]]}}, "notes_on_the_results": {"notes": ["Through its 6 Se, Pb shares edges with 2 Pb and 4 U. Through its 6 Se, U shares edges with 4 Pb and 2 U. That count leaves out K.", "The relaxed crystal is itself among the listed phases, one from Alexandria.", "The magnetic order is undecided, since the lowest states are too close to rank with confidence.", "Spin–orbit coupling changes the gap by at most a third, and on average narrows the direct gaps by under a third of the least one, so the bands are taken not to be inverted by it."]}, "run_times": {"relaxation_and_ground_state": ["The learned potential PET-OMat, first guess at the structure, which DFT may not use (8 atoms): 6 s on 4 vCPUs (AMD EPYC).", "r²SCAN+rVV10 single point, 8 runs (8 atoms): from 9 s (54 k-points, light settings) to 31 s (64 k-points, spin-polarised, light settings) on 4 vCPUs (Intel Xeon), summing to 2.9 min.", "r²SCAN+rVV10 single point, 12 runs (spin-polarised): from 6 s (16 atoms, 3×3×3 k-mesh, light settings) to 45 s (16 atoms, 30 k-points, light settings) on 16 vCPUs, summing to 3.5 min.", "r²SCAN+rVV10 relaxation (8 atoms, 80 k-points, spin-polarised, 6 steps): 59 s on 16 vCPUs (AMD EPYC).", "r²SCAN+rVV10 single point with band energies, 4 runs (16 atoms, spin-polarised): from 18 s (30 k-points, bands at 12 k-points) to 37 s (80 k-points, bands at 35 k-points) on 16 vCPUs, summing to 1.9 min.", "r²SCAN+rVV10+SOC single point with band energies, 2 runs (16 atoms, 30 k-points): 33 s (bands at 12 k-points) and 96 s (with a search for the band edges over many further k-points) on 16 vCPUs.", "Together these used 2.5 vCPU-hours."]}}